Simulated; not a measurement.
{"formula": "LaCoPdGe2", "space_group": "I-4m2", "property": "band gap", "method": {"name": "HSE06, without phonons or spin–orbit coupling", "program": "dft", "known_error": "In our tests HSE06 closed several narrow gaps, of up to 0.3 eV, and an optical one of 0.75 eV. A zero can also be false where the real crystal has a lower symmetry."}, "notes": ["The remaining notes are on the crystal's structure and ground state.", "r²SCAN can give a metal moments that are too large, or that the real one lacks, and can choose the wrong order."], "values": {"band_gap_eV": 0.0}, "structure": {"cell": {"a": 4.263, "c": 10.25}, "sites": [["La", "2a", 0, 0, 0], ["Co", "2c", 0, 0.5, 0.25], ["Pd", "2d", 0, 0.5, 0.75], ["Ge", "4e", 0, 0, 0.3722]], "relaxed_in": "r²SCAN", "starting_structure": "a calculated one from the Alexandria database"}, "ground_state": {"method": "r²SCAN", "program": "dft", "energy_above_hull_meV_per_atom": 0, "band_gap_eV": 0.0, "magnetic_order": "antiferromagnetic"}, "run_times": {"this_property": ["HSE06 single point with band energies (10 atoms, 105 k-points, bands at 13 k-points, spin-polarised): 77 s on 16 vCPUs (AMD EPYC).", "HSE06 single point (10 atoms, 105 k-points, spin-polarised): 38 s on 16 vCPUs (AMD EPYC).", "Together these used 31 vCPU-minutes."]}}